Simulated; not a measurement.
{"formula": "SrCrO4", "space_group": "P2_1/c", "property": "orbital make-up of the electronic states", "method": {"name": "r²SCAN, with Löwdin's projections of the states", "program": "our DFT code", "known_error": "In our tests on 61 crystals, our DFT code and VASP agreed within 0.05 eV on a centre and 1 point on a share nine times in ten, but another choice of orbitals often changes a share by 10 to 60% of itself, and typically moves a centre by 0.1 eV, or by 0.3 for an early metal's d and 0.7 for a metal's p."}, "notes": ["Our DFT code projects the states on free atoms' orbitals, made orthogonal by Löwdin's method, and our own script averages over energy, so counts and shares are approximate.", "A shell's centre is the mean energy of the middle 80% of its filled states, over all its element's atoms, and its marks are the means around their 10% and 90% points. Its count includes its share of the bonds, so a formally empty shell has one too.", "What a shell has below the lowest energy that is counted, as in the 2s bands of N, O and F, is left out, so its count can be short.", "Energies are from the valence-band top, and states are counted down to −12 eV. A shell may have gaps between its marks, so its centre is a mean and needn't be a level. Weight in a distant band can pull a mark far out, and the centre too.", "The shares of the highest filled and the lowest empty state are means over any states that are degenerate with them. Those within 0.3 eV can differ, since a flatter band nearby can outweigh that state.", "The rest of the states lies in shells that aren't named, such as most elements' outer s, or in no orbital, as between the atoms. Most metals' empty p shells aren't projected on, so their neighbours' counts and shares take in part of that weight.", "The empty d shell of Sr is projected on for the shares, and not for the counts.", "The d shell of Sr is wide enough to take in part of the neighbours' states, so its weight in the filled states can be too high.", "The remaining notes are on the crystal's structure and ground state.", "In a chromate or an alkali metal's vanadate, the gap in r²SCAN can be too wide, as four were by 15 to 23% in our tests."], "caution": "The crystal's structure or ground state is in some doubt; see the notes after the results.", "values": {"filled_shells": {"Cr 3d": {"electrons_per_atom": 3.9, "centre_eV": -3.56, "lower_mark_eV": -4.0, "upper_mark_eV": -2.9}, "O 2p": {"electrons_per_atom": 4.8, "centre_eV": -1.94, "lower_mark_eV": -3.8, "upper_mark_eV": -0.3}}, "shares_within_0.3_eV_of_the_valence_band_top_percent": {"O 2p": 98, "Sr 4d": 1, "the rest": 1}, "shares_within_0.3_eV_of_the_conduction_band_bottom_percent": {"Cr 3d": 55, "O 2p": 37, "Sr 4d": 3, "the rest": 5}, "shares_of_the_highest_filled_state_percent": {"O 2p": 98, "the rest": 1}, "shares_of_the_lowest_empty_state_percent": {"Cr 3d": 56, "O 2p": 34, "Sr 4d": 3, "the rest": 8}}, "structure": {"cell": {"a": 7.089, "b": 7.392, "c": 8.595, "beta": 130.28}, "sites": [["Sr", "4e", 0.1708, 0.1578, 0.3978], ["Cr", "4e", 0.3121, 0.6652, 0.6149], ["O", "4e", 0.1201, 0.6617, 0.0003], ["O", "4e", 0.2004, -0.0046, 0.9436], ["O", "4e", 0.4069, 0.2202, 0.7853], ["O", "4e", 0.3301, 0.602, 0.8063]], "relaxed_in": "r²SCAN", "starting_structure": "a calculated one from the Open Quantum Materials Database"}, "ground_state": {"method": "r²SCAN", "program": "our DFT code", "energy_above_hull_meV_per_atom": 0, "magnetic_order": "none"}, "notes_on_the_results": {"notes": ["The remaining notes are on the crystal's structure and ground state.", "The crystal's relaxation moved far from the starting structure."]}, "run_times": {"this_property": ["Our DFT code, r²SCAN single point with density of states, 2 runs (24 atoms, 4×4×4 k-mesh, 576-point k-mesh for the density of states): 75 to 99 s each on 16 vCPUs (Intel Xeon).", "Of these, the runs added for the analysis of the shells (methods run: r²SCAN) used 20 vCPU-minutes.", "Of these, the runs added for the analysis of the band edges (methods run: r²SCAN) used 26 vCPU-minutes.", "A calculation may also rest on runs that weren't added for it."]}}